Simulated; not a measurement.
{"fragment": "CNH2", "formula": "CH2N", "face": "β-Mo₂N(001)", "about": "Part of a network of reactions for the thermal atomic layer deposition of Mo2N on itself. The slab was cut from the crystal at rev-vdW-DF2's lattice (a = 4.244, c = 7.987 Å), and is 10.3 Å thick, with its lowest 67% of atoms held and Mo and N outermost. In rev-vdW-DF2 it had the lowest surface energy of 12 endings with the film's own formula, of 8 low-index faces that aren't polar, each in its smallest cell. In rev-vdW-DF2's tests of this slab with Cl, CO and an adatom, a finer k-mesh than the energies' moved an energy of adsorption by up to 0.03 eV (1.3%), a wider cell (where the site was the same) by 0.01 eV (0.4%), and more held layers by 0.01 eV (0.6%), where the percentages are of those energies' mean size. In rev-vdW-DF2 3.5% of the bulk crystal's phonon modes are imaginary, down to 125i cm⁻¹, so it may distort, though this slab didn't. By that functional's static energies this ending would take up more N wherever the film is stable, so a lone fragment here binds to a face that would probably be partly covered. Vibrations are taken on a rigid slab, so by the reduced mass the stretch of a bond to one of its N, other than H's, can be a quarter or more too low. The film is taken to be this form of the crystal, though it may grow in another, or be amorphous.", "method": "Plane-wave PAW DFT. rev-vdW-DF2 made the structures and vibrations, from starts that learned potentials proposed, and r²SCAN+rVV10, optB88-vdW and RPBE are single points on those structures. optB88-vdW is close kin to rev-vdW-DF2, so their agreement shows little, and RPBE has no dispersion, so it binds large fragments too weakly. A star marks what is adsorbed. Each fragment is alone in its cell on a clean face, where a film that grows is crowded and rough. Energies are electronic, with no zero-point energy unless they say so. The slab is Mo72N36, with its lowest 72 atoms held, in a cell of 1.08 nm² by 25 Å, with a dipole correction. Its k-mesh is 2×2 shifted for structures and 3×3 shifted for energies, which are extrapolated from a Gaussian smearing of 0.2 eV. Each energy had a search for lower electronic states. rev-vdW-DF2's also tested for a magnet, and the other methods have spin only where it found one. Free molecules and solids were relaxed in rev-vdW-DF2 too, in cells and meshes of their own, and each method has one cutoff for them and the slab. Atoms count as bonded within 1.22 times the sum of their covalent radii plus 0.1 Å, and hollows of different stacking aren't told apart. Wavenumbers are with the slab held still, so by the reduced mass the stretch of a bond to one of its atoms is too low, by up to about half where that atom is much the lighter.", "search": "The learned potential PET-MAD relaxed 40 starts, which were made by docking it at random sites. It then tried 16 changes to the lowest. Another learned potential relaxed 96 more starts. DFT relaxed 2 of the proposed structures.", "known_errors": ["Against 9 binding energies of H, O and small molecules on Ru, Rh and Ir, derived from measurements, the mean absolute error was 0.33 eV (29% of the mean size) in rev-vdW-DF2, 0.49 (43%) in r²SCAN+rVV10, 0.33 (29%) in optB88-vdW and 0.29 (25%) in RPBE. In rev-vdW-DF2, all of them were too strong. RPBE's error is mostly that of NH₃ and two alkanes, which it binds too weakly or not at all. In rev-vdW-DF2, 7 differences between them of over 0.2 eV (0.61 on average) were 25% off, and 100% had the right sign. So rev-vdW-DF2 missed our pass mark (0.2 eV and 25%, with differences under 50% off and 85% right in sign). Trends between faces are barely tested. No measured case had a halogen, a precursor or a large ligand, or was on Mo or a compound.", "A random 75 early fragments were searched again, about three times as hard and from another seed. In rev-vdW-DF2 that found a state over 0.1 eV lower (3% of a mean formation energy) in 6 of them, by at most 0.8 eV. The larger ones among them had had about 50 to 65 starts on PET-MAD, where later ones have 112."], "formation_energy_eV": {"reaction": "CH4(g) + NH3(g) → CNH2* + 2.5 H2(g)", "rev-vdW-DF2": 0.38, "r²SCAN+rVV10": 0.57, "optB88-vdW": 0.45, "RPBE": 1.3, "range": "0.92 eV, 136% of their mean size (0.19 eV without RPBE)", "signs": "agree"}, "in_rev-vdW-DF2": {"bonded": "C to 4 Mo; N to 1 Mo", "bonds_to_the_slab_Å": {"C1–Mo(s)": [2.16, 2.21, 2.21, 2.34], "N2–Mo(s)": [2.25]}, "own_bonds_Å": {"C1–N2": 1.46, "N2–H3": 1.02, "N2–H4": 1.02}, "bader_charge_e": -0.87, "bader_charges_e": {"C1": -0.58, "N2": -1.05, "H3": 0.38, "H4": 0.38}, "work_function_eV": {"clean": 4.15, "with_it": 3.71}, "d_band_centre_of_the_bonded_atoms_when_clean_eV": -0.3, "largest_move_of_a_slab_atom_Å": 0.17, "wavenumbers_cm-1": "226 233 361 465 511 627 767 951 1056 1553 3311 3410", "poses_and_their_eV_above_it_on_the_structures_mesh": [["C to 4 Mo; N to 1 Mo", 0.0], ["C to 4 Mo; N to 1 Mo", 0.19]], "structure_Å": "C1 0.00 0.00 0.73; N2 0.71 0.70 1.79; H3 0.18 1.37 2.36; H4 1.37 0.17 2.36; Mo(s) 1.36 1.35 -0.26; Mo(s) -1.51 -1.50 -0.24; Mo(s) 1.26 -1.53 -0.25; Mo(s) -1.52 1.27 -0.25"}, "run_times": ["a search for a fragment's poses with the learned potential PET-MAD (112 atoms): 201 s on 16 vCPUs (AMD EPYC).", "relaxations with a learned potential, and not DFT (112 atoms): 17 s on one shared H100.", "rev-vdW-DF2 relaxation of a slab, 3 runs (108 to 112 atoms): 56 to 149 s each on 16 vCPUs (AMD EPYC, Intel Xeon).", "rev-vdW-DF2 single point on a slab, with a search for lower electronic states, 3 runs (108 to 112 atoms): 35 to 773 s each on 16 vCPUs (AMD EPYC, Intel Xeon).", "r²SCAN+rVV10 single point on a slab, with a search for lower electronic states, 2 runs (108 to 112 atoms): 277 to 332 s each on 16 vCPUs (AMD EPYC, Intel Xeon).", "optB88-vdW single point on a slab, with a search for lower electronic states, 2 runs (108 to 112 atoms): 72 to 247 s each on 16 vCPUs (AMD EPYC, Intel Xeon).", "RPBE single point on a slab, with a search for lower electronic states, 2 runs (108 to 112 atoms): 54 to 180 s each on 16 vCPUs (AMD EPYC, Intel Xeon).", "rev-vdW-DF2 force constants of an adsorbate by finite differences in the DFT code (112 atoms): 510 s on 16 vCPUs (AMD EPYC)."]}